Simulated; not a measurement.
{"formula": "Ca2ZnSn2", "space_group": "C2/m", "property": "relaxed structure and formation energy", "method": {"name": "r²SCAN", "program": "dft", "known_error": "On alloys and other crystals with few anions or none in our tests, it missed measured formation enthalpies by 0.05 eV per atom and volumes by 1.5% on average. Its competing phases and elements may have used any of our builds. Put on one zero, their energies agreed within 0.13 meV per atom in nine of ten, but about one magnetic run in fifty ended in another state."}, "notes": ["A learned potential took the relaxation's first steps, and DFT finished it. No distortion of lower symmetry was looked for, except any that an order of spins or orbitals brings, so the crystal may be unstable against one.", "The values with spin–orbit coupling rest on a further run, with no atom moved. All the others leave it out.", "The hull is built from a list of measured and predicted phases of these elements, in the same method. Most of those were relaxed by a learned potential and then loosely by DFT, which in a few left the potential's cell as it was.", "The states at the Fermi level are averaged over about 0.1 eV.", "A label such as Ca1 counts that element's sites, in the structure's order.", "The formation energy is relative to fcc Ca, hcp Zn and grey Sn.", "Our list of phases has no other structure of this formula, so none was compared.", "r²SCAN puts grey tin, the reference for Sn, about 0.1 eV per atom too far below white tin, the metal (against the real difference in Mehl et al., arXiv:2010.07168). So a metal's formation energy can be about 0.1 eV too high for each Sn atom, as our fit to measured intermetallics also finds, with a wide scatter. That changes its energy above the hull only where elemental Sn is a competing phase."], "values": {"formation_energy_eV_per_atom": -0.62, "energy_above_hull_meV_per_atom": 34, "cohesive_energy_eV_per_atom": 3.05, "band_gap_eV": 0.0, "states_at_fermi_level_per_eV_per_atom": 0.21, "unenhanced_sommerfeld_coefficient_mJ_per_K2_per_mol_of_atoms": 0.49, "density_g_per_cm3": 4.81, "volume_Å3_per_atom": 26.44, "magnetic_order": "none", "formation_energy_with_spin_orbit_eV_per_atom": -0.621, "band_gap_with_spin_orbit_eV": 0.0, "states_at_fermi_level_with_spin_orbit_per_eV_per_atom": 0.21, "dimensions_of_bonding": 3, "is_polar": false, "nearest_neighbours_Å": {"Zn–Sn": 2.71, "Ca–Sn": 3.26}, "neighbours": {"Ca1": "7 Sn at 3.26 to 3.49 Å, 4 Zn (2 at 3.26 and 2 at 3.41 Å) and 4 Ca (1 at 3.84, 1 at 3.86 and 2 at 4.15 Å)", "Ca2": "6 Sn at 3.26 to 3.37 Å, 2 Zn at 3.52 Å and 6 Ca at 3.60 to 4.15 Å", "Zn": "4 Sn (1 at 2.71, 2 at 2.75 and 1 at 2.85 Å) and 6 Ca (2 at 3.26, 2 at 3.41 and 2 at 3.52 Å)", "Sn1": "3 Zn (2 at 2.75 and 1 at 2.85 Å), 1 Sn at 2.91 Å and 6 Ca at 3.29 to 3.49 Å", "Sn2": "1 Zn at 2.71 Å, 1 Sn at 2.96 Å and 7 Ca (3 at 3.26, 2 at 3.30 and 2 at 3.37 Å)"}, "shortest_distances_of_other_pairs_Å": {"Zn–Zn": 3.89}, "lowest_mixture_of_other_formulas": [{"formula": "CaZnSn", "space_group": "P6_3mc", "share_of_atoms": 0.6, "formation_energy_eV_per_atom": -0.59, "structure_is_from": "the Materials Project"}, {"formula": "CaSn", "space_group": "Cmcm", "share_of_atoms": 0.4, "formation_energy_eV_per_atom": -0.75, "structure_is_from": "the Materials Project"}], "energy_above_that_mixture_meV_per_atom": 34}, "structure": {"cell": {"a": 11.258, "b": 4.773, "c": 11.161, "beta": 118.15}, "sites": [["Ca", "4i", 0.0122, 0, 0.3331], ["Ca", "4i", 0.18, 0, 0.1031], ["Zn", "4i", 0.2827, 0, 0.6502], ["Sn", "4i", 0.3535, 0, 0.4366], ["Sn", "4i", 0.4771, 0, 0.1199]], "relaxed_in": "r²SCAN", "before_relaxation": {"source": "a calculated one from the Alexandria database", "space_group": "C2/m", "cell": {"a": 11.342, "b": 4.784, "c": 11.189, "beta": 117.78}, "sites": [["Ca", "4i", 0.0102, 0, 0.3325], ["Ca", "4i", 0.1795, 0, 0.1032], ["Zn", "4i", 0.2838, 0, 0.6534], ["Sn", "4i", 0.3528, 0, 0.4353], ["Sn", "4i", 0.4741, 0, 0.1191]]}}, "notes_on_the_results": {"notes": ["The relaxed crystal is itself among the listed phases, one from Alexandria.", "No moments survive from a start with parallel spins.", "Its electrons could fill whole bands, but these overlap the next by at least 0.85 eV."]}, "run_times": {"relaxation_and_ground_state": ["The learned potential PET-MAD, first guess at the structure, which DFT may not use (10 atoms): 16 s on 4 vCPUs (AMD EPYC).", "r²SCAN single point, 2 runs (10 atoms): 9 s (128 k-points, light settings) and 21 s (40 k-points, spin-polarised) on 4 vCPUs.", "r²SCAN single point, 2 runs (10 atoms): 8 s (128 k-points, spin-polarised, light settings) and 9 s (450 k-points) on 16 vCPUs (AMD EPYC).", "r²SCAN relaxation (10 atoms, 192 k-points, 6 steps): 12 s on 16 vCPUs (AMD EPYC).", "r²SCAN single point with band energies (10 atoms, 192 k-points, bands at 278 k-points): 32 s on 16 vCPUs (Intel Xeon).", "r²SCAN single point with density of states (10 atoms, 100 k-points, 800-point k-mesh for the density of states): 17 s on 16 vCPUs (AMD EPYC).", "r²SCAN+SOC single point with density of states (10 atoms, 100 k-points, 800-point k-mesh for the density of states): 37 s on 16 vCPUs (AMD EPYC).", "Together these used 34 vCPU-minutes."]}}